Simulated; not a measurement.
{"series": "The ions of MCp(C2Me2)(CO), in the gas", "what_changes": "the central atom, M", "about": "These values are gathered from the members' own records, and the series may have further members that aren't given here. A pair of members is compared in the methods that have both. The methods disagree on it if two put it in opposite orders, each by more than any stated margin, and it's otherwise too close to tell if one is within that margin. Signs are counted likewise. A percentage is null where the mean size is within the margin. Agreement between methods doesn't show that they're right.", "quantities": [{"quantity": "the vertical ionisation energy, in eV", "methods_and_checks": ["Single points in PySCF, in a triple-zeta basis with diffuse functions (quadruple zeta for CCSD(T)), on ωB97X-D3(BJ) structures, with a shared spin–orbit shift and, unless the value is vertical, zero-point energy. A member may never have been made. The check that follows covers only the members that are marked as within it. On 24 measured vertical ionisation energies of transition metals' compounds (d⁰ and d¹⁰ halides and oxides, metallocenes and two carbonyls), ωB97M-V is off by a mean of 0.22 eV (2.3%), which passes the limit of 5% that was set beforehand, as do its trends."], "members": [{"member": "MnCp(C2Me2)(CO)", "note": "The methods disagree on the spin of MnCp(C2Me2)(CO): the singlet is lower in r²SCAN-D4 and B2GP-PLYP-D3(BJ), by up to 0.58 eV. The relaxed MnCp(C2Me2)(CO) is taken as the triplet in every method. In the reference determinant of B2GP-PLYP-D3(BJ), MnCp(C2Me2)(CO)⁺ at the neutral's structure is a mixture of spins (⟨S²⟩ is 1.46, against 0.75 for a pure doublet), which makes B2GP-PLYP-D3(BJ) less sure. Its own record has more doubts.", "ωB97M-V": 6.41, "PBE0-D3(BJ)": 6.45, "r²SCAN-D4": 6.24, "B2GP-PLYP-D3(BJ)": 6.21}, {"member": "CoCp(C2Me2)(CO)", "note": "The double hybrid lies 0.69 eV outside the other functionals' range for this value. Either side may be wrong, as where one determinant describes a species badly.", "ωB97M-V": 6.84, "PBE0-D3(BJ)": 6.8, "r²SCAN-D4": 7.01, "B2GP-PLYP-D3(BJ)": 7.7}, {"member": "RhCp(C2Me2)(CO)", "ωB97M-V": 7.24, "PBE0-D3(BJ)": 7.18, "r²SCAN-D4": 7.15, "B2GP-PLYP-D3(BJ)": 7.26}, {"member": "IrCp(C2Me2)(CO)", "ωB97M-V": 7.36, "PBE0-D3(BJ)": 7.28, "r²SCAN-D4": 7.19, "B2GP-PLYP-D3(BJ)": 7.36}], "agreement": {"margin": 0.05, "all methods": {"on_each_member's_sign": {"agree": 4, "disagree": 0}, "on_each_pair's_order": {"agree": 3, "disagree": 2, "too_close_to_tell": 1}}, "PBE0-D3(BJ) against ωB97M-V": {"on_each_member's_sign": {"agree": 4, "disagree": 0}, "on_each_pair's_order": {"agree": 6, "disagree": 0}, "mean_difference": -0.035, "mean_absolute_difference_as_percent_of_the_mean_size": 0.8, "mean_absolute_difference_in_changes_between_members_as_percent_of_their_mean_size": 11.7}, "r²SCAN-D4 against ωB97M-V": {"on_each_member's_sign": {"agree": 4, "disagree": 0}, "on_each_pair's_order": {"agree": 5, "disagree": 0, "too_close_to_tell": 1}, "mean_difference": -0.065, "mean_absolute_difference_as_percent_of_the_mean_size": 2.2, "mean_absolute_difference_in_changes_between_members_as_percent_of_their_mean_size": 33.8}, "B2GP-PLYP-D3(BJ) against ωB97M-V": {"on_each_member's_sign": {"agree": 4, "disagree": 0}, "on_each_pair's_order": {"agree": 4, "disagree": 2}, "mean_difference": 0.17, "mean_absolute_difference_as_percent_of_the_mean_size": 3.9, "mean_absolute_difference_in_changes_between_members_as_percent_of_their_mean_size": 98.5}}}, {"quantity": "the adiabatic ionisation energy, in eV", "methods_and_checks": ["Single points in PySCF, in a triple-zeta basis with diffuse functions (quadruple zeta for CCSD(T)), on ωB97X-D3(BJ) structures, with a shared spin–orbit shift and, unless the value is vertical, zero-point energy. A member may never have been made. Each ion has the lowest form that any start reached. Other isomers weren't searched for, and may lie lower. The check that follows covers only the members that are marked as within it. On 23 measured adiabatic ionisation energies of transition metals' compounds (small oxides, carbonyls, Cp compounds and three monofluorides), ωB97M-V is off by a mean of 0.22 eV (2.9%), which passes the limit of 5% that was set beforehand, as do its trends."], "members": [{"member": "MnCp(C2Me2)(CO)", "note": "The methods disagree on the spin of MnCp(C2Me2)(CO): the singlet is lower in r²SCAN-D4 and B2GP-PLYP-D3(BJ), by up to 0.58 eV. The relaxed MnCp(C2Me2)(CO) is taken as the triplet in every method. The methods disagree on the spin of MnCp(C2Me2)(CO)⁺: the sextet is lower in ωB97M-V, by up to 0.19 eV. The relaxed MnCp(C2Me2)(CO)⁺ is taken as the doublet in every method. Its own record has more doubts.", "ωB97M-V": 6.22, "PBE0-D3(BJ)": 6.28, "r²SCAN-D4": 6.1, "B2GP-PLYP-D3(BJ)": 5.9}, {"member": "CoCp(C2Me2)(CO)", "note": "The double hybrid lies 0.86 eV outside the other functionals' range for this value. Either side may be wrong, as where one determinant describes a species badly. In the reference determinant of B2GP-PLYP-D3(BJ), CoCp(C2Me2)(CO)⁺ is a mixture of spins (⟨S²⟩ is 0.91, against 0.75 for a pure doublet), which makes B2GP-PLYP-D3(BJ) less sure.", "ωB97M-V": 6.19, "PBE0-D3(BJ)": 6.31, "r²SCAN-D4": 6.59, "B2GP-PLYP-D3(BJ)": 7.44}, {"member": "RhCp(C2Me2)(CO)", "ωB97M-V": 6.67, "PBE0-D3(BJ)": 6.74, "r²SCAN-D4": 6.78, "B2GP-PLYP-D3(BJ)": 6.91}, {"member": "IrCp(C2Me2)(CO)", "ωB97M-V": 6.78, "PBE0-D3(BJ)": 6.81, "r²SCAN-D4": 6.8, "B2GP-PLYP-D3(BJ)": 6.93}], "agreement": {"margin": 0.05, "all methods": {"on_each_member's_sign": {"agree": 4, "disagree": 0}, "on_each_pair's_order": {"agree": 2, "disagree": 2, "too_close_to_tell": 2}}, "PBE0-D3(BJ) against ωB97M-V": {"on_each_member's_sign": {"agree": 4, "disagree": 0}, "on_each_pair's_order": {"agree": 5, "disagree": 0, "too_close_to_tell": 1}, "mean_difference": 0.07, "mean_absolute_difference_as_percent_of_the_mean_size": 1.1, "mean_absolute_difference_in_changes_between_members_as_percent_of_their_mean_size": 12.6}, "r²SCAN-D4 against ωB97M-V": {"on_each_member's_sign": {"agree": 4, "disagree": 0}, "on_each_pair's_order": {"agree": 4, "disagree": 0, "too_close_to_tell": 2}, "mean_difference": 0.102, "mean_absolute_difference_as_percent_of_the_mean_size": 2.5, "mean_absolute_difference_in_changes_between_members_as_percent_of_their_mean_size": 74.3}, "B2GP-PLYP-D3(BJ) against ωB97M-V": {"on_each_member's_sign": {"agree": 4, "disagree": 0}, "on_each_pair's_order": {"agree": 2, "disagree": 2, "too_close_to_tell": 2}, "mean_difference": 0.33, "mean_absolute_difference_as_percent_of_the_mean_size": 7.6, "mean_absolute_difference_in_changes_between_members_as_percent_of_their_mean_size": 216.2}}}, {"quantity": "the adiabatic electron affinity, in eV", "methods_and_checks": ["Single points in PySCF, in a triple-zeta basis with diffuse functions (quadruple zeta for CCSD(T)), on ωB97X-D3(BJ) structures, with a shared spin–orbit shift and, unless the value is vertical, zero-point energy. A member may never have been made. Each ion has the lowest form that any start reached. Other isomers weren't searched for, and may lie lower. The check that follows covers only the members that are marked as within it. On 36 measured adiabatic electron affinities of transition metals' compounds (mostly oxides and carbonyls, with only two halides), ωB97M-V is off by a mean of 0.20 eV (9.8%), which passes the limit of 12% that was set beforehand, as do its trends."], "members": [{"member": "MnCp(C2Me2)(CO)", "note": "The methods disagree on the spin of MnCp(C2Me2)(CO): the singlet is lower in r²SCAN-D4 and B2GP-PLYP-D3(BJ), by up to 0.58 eV. The relaxed MnCp(C2Me2)(CO) is taken as the triplet in every method. The methods disagree on the spin of MnCp(C2Me2)(CO)⁻: the doublet is lower in r²SCAN-D4 and B2GP-PLYP-D3(BJ), by up to 0.37 eV. The relaxed MnCp(C2Me2)(CO)⁻ is taken as the quartet in every method. Its own record has more doubts.", "ωB97M-V": 0.67, "PBE0-D3(BJ)": 0.8, "r²SCAN-D4": 0.67, "B2GP-PLYP-D3(BJ)": 0.23}, {"member": "CoCp(C2Me2)(CO)", "note": "CoCp(C2Me2)(CO)⁻ has 1 new C–C contact at a bonding distance (1.48 Å). So this value isn't comparable with an intact ion's. The double hybrid lies 1.33 eV outside the other functionals' range for this value. Either side may be wrong, as where one determinant describes a species badly. In the reference determinant of B2GP-PLYP-D3(BJ), CoCp(C2Me2)(CO)⁻ is a mixture of spins (⟨S²⟩ is 0.93, against 0.75 for a pure doublet), which makes B2GP-PLYP-D3(BJ) less sure.", "ωB97M-V": 0.94, "PBE0-D3(BJ)": 1.06, "r²SCAN-D4": 0.7, "B2GP-PLYP-D3(BJ)": -0.63}, {"member": "RhCp(C2Me2)(CO)", "note": "RhCp(C2Me2)(CO)⁻ has 2 stretched or broken Rh–C bonds (3.12, 3.44 Å). So this value isn't comparable with an intact ion's.", "ωB97M-V": 0.08, "PBE0-D3(BJ)": 0.19, "r²SCAN-D4": 0.36, "B2GP-PLYP-D3(BJ)": 0.01}, {"member": "IrCp(C2Me2)(CO)", "note": "IrCp(C2Me2)(CO)⁻ has 2 stretched or broken Ir–C bonds (3.11, 3.45 Å). So this value isn't comparable with an intact ion's.", "ωB97M-V": 0.12, "PBE0-D3(BJ)": 0.25, "r²SCAN-D4": 0.47, "B2GP-PLYP-D3(BJ)": 0.14}], "agreement": {"margin": 0.05, "all methods": {"on_each_member's_sign": {"agree": 2, "disagree": 1, "too_close_to_tell": 1}, "on_each_pair's_order": {"agree": 2, "disagree": 3, "too_close_to_tell": 1}}, "PBE0-D3(BJ) against ωB97M-V": {"on_each_member's_sign": {"agree": 4, "disagree": 0}, "on_each_pair's_order": {"agree": 5, "disagree": 0, "too_close_to_tell": 1}, "mean_difference": 0.123, "mean_absolute_difference_as_percent_of_the_mean_size": 27.1, "mean_absolute_difference_in_changes_between_members_as_percent_of_their_mean_size": 2.2}, "r²SCAN-D4 against ωB97M-V": {"on_each_member's_sign": {"agree": 4, "disagree": 0}, "on_each_pair's_order": {"agree": 4, "disagree": 0, "too_close_to_tell": 2}, "mean_difference": 0.0975, "mean_absolute_difference_as_percent_of_the_mean_size": 48.1, "mean_absolute_difference_in_changes_between_members_as_percent_of_their_mean_size": 65.5}, "B2GP-PLYP-D3(BJ) against ωB97M-V": {"on_each_member's_sign": {"agree": 2, "disagree": 1, "too_close_to_tell": 1}, "on_each_pair's_order": {"agree": 2, "disagree": 3, "too_close_to_tell": 1}, "mean_difference": -0.515, "mean_absolute_difference_as_percent_of_the_mean_size": 116.0, "mean_absolute_difference_in_changes_between_members_as_percent_of_their_mean_size": 164.2}}}, {"quantity": "the peak of the total cross section for ionisation by electrons, in Å²", "methods_and_checks": ["The binary-encounter-Bethe (BEB) model, on PySCF's Hartree–Fock orbitals with its threshold moved to DFT's ionisation energy, or on G₀W₀'s levels from ωB97X-D3(BJ). Both have core potentials beyond Ne. On 1 measured peak cross section of a transition metal's compound, BEB on Hartree–Fock's levels is off by 0.30 Å² (2.0%), but that is too few to judge."], "members": [{"member": "MnCp(C2Me2)(CO)", "note": "The methods disagree on the spin of MnCp(C2Me2)(CO): the singlet is lower in r²SCAN-D4 and B2GP-PLYP-D3(BJ), by up to 0.58 eV. The relaxed MnCp(C2Me2)(CO) is taken as the triplet in every method. In the reference determinant of B2GP-PLYP-D3(BJ), MnCp(C2Me2)(CO) is a mixture of spins (⟨S²⟩ is 2.68, against 2.00 for a pure triplet), which makes B2GP-PLYP-D3(BJ) less sure.", "BEB on Hartree–Fock's levels": 25.7, "BEB on G₀W₀'s levels": 30.3}, {"member": "CoCp(C2Me2)(CO)", "BEB on Hartree–Fock's levels": 25.7, "BEB on G₀W₀'s levels": 30.0}, {"member": "RhCp(C2Me2)(CO)", "BEB on Hartree–Fock's levels": 28.1, "BEB on G₀W₀'s levels": 33.3}, {"member": "IrCp(C2Me2)(CO)", "BEB on Hartree–Fock's levels": 28.7, "BEB on G₀W₀'s levels": 33.8}], "agreement": {"BEB on G₀W₀'s levels against BEB on Hartree–Fock's levels": {"on_each_member's_sign": {"agree": 4, "disagree": 0}, "on_each_pair's_order": {"agree": 5, "disagree": 0, "too_close_to_tell": 1}, "mean_difference": 4.8, "mean_absolute_difference_as_percent_of_the_mean_size": 17.7, "mean_absolute_difference_in_changes_between_members_as_percent_of_their_mean_size": 28.1}}}, {"quantity": "the mean static electronic polarisability, in Å³", "methods_and_checks": ["ωB97M-V without its VV10 term, in PySCF, with all electrons in x2c-TZVPPall and diffuse functions. The polarisability is the electronic part alone, from the dipole in small static fields. The check that follows covers only the members that are marked as within it. On 16 measured polarisabilities (of hydrides, halides, three metallocenes and OsO4), ωB97M-V is off by a mean of 0.31 Å³ (3.6%), which passes the limit of 6% that was set beforehand, as do its trends."], "members": [{"member": "MnCp(C2Me2)(CO)", "note": "The methods disagree on the spin of MnCp(C2Me2)(CO): the singlet is lower in r²SCAN-D4 and B2GP-PLYP-D3(BJ), by up to 0.58 eV. The relaxed MnCp(C2Me2)(CO) is taken as the triplet in every method. In the reference determinant of B2GP-PLYP-D3(BJ), MnCp(C2Me2)(CO) is a mixture of spins (⟨S²⟩ is 2.68, against 2.00 for a pure triplet), which makes B2GP-PLYP-D3(BJ) less sure.", "ωB97M-V": 21.4}, {"member": "CoCp(C2Me2)(CO)", "ωB97M-V": 21.1}, {"member": "RhCp(C2Me2)(CO)", "ωB97M-V": 22.4}, {"member": "IrCp(C2Me2)(CO)", "ωB97M-V": 22.4}]}]}